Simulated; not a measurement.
{"formula": "Ca2FeNi3P4", "space_group": "P-4m2", "property": "magnetic ground state among collinear orders", "method": {"name": "r²SCAN", "program": "dft", "known_error": "On metals of V to Ni other than oxides and halides in our tests, it told rightly whether a magnet has a net moment or is an antiferromagnet in 82 of 96, made strong magnets' net moments 14% too large on average, and gave moments to 13 of 22 that have no magnetic order. Its competing phases and elements may have used any of our builds. Put on one zero, their energies agreed within 0.13 meV per atom in nine of ten, but about one magnetic run in fifty ended in another state."}, "notes": ["The moments are spins alone, and a site's is that within a sphere whose radius is about 0.4 of its atom's shortest bond.", "r²SCAN puts the magnetic metals Cr, Fe and Co too low in energy beside many of their compounds, so one that has been made can seem unstable, most of all where that element is among its competing phases.", "Plain r²SCAN's moments in the antiferromagnetic metals that we tested were about right where the measured ones are large, but 1 to 2 μB too high where those are about 2 μB or less. Plain r²SCAN also gives moments, small or large, to many metals that have no magnetic order."], "caution": "Some of these results are doubtful; see the notes after them.", "values": {"magnetic_order": "antiferromagnetic", "kind_of_order_is_decided_in_this_method": true, "net_moment_μB_per_formula_unit": 0.0, "site_moments_μB": {"Fe": [2.62, -2.62]}, "list_of_orders": [{"order": "the ground state's order (spins opposed in all of the Fe–Fe pairs at 3.95 Å and all at 9.33 Å)", "energy_meV_per_magnetic_atom": -161}, {"order": "spins opposed in all of the Fe–Fe pairs at 3.95 Å and none at 9.33 Å", "energy_meV_per_magnetic_atom": -160}, {"order": "spins opposed in all of the Fe–Fe pairs at 3.95 Å and half at 9.33 Å", "energy_meV_per_magnetic_atom": -159}, {"order": "spins opposed in half of the Fe–Fe pairs at 3.95 Å and all at 9.33 Å", "energy_meV_per_magnetic_atom": -22}, {"order": "parallel spins", "energy_meV_per_magnetic_atom": 0}]}, "structure": {"cell": {"a": 3.95, "c": 9.335}, "sites": [["Ca", "2g", 0, 0.5, 0.2571], ["Fe", "1a", 0, 0, 0], ["Ni", "1b", 0.5, 0.5, 0], ["Ni", "2g", 0, 0.5, 0.6157], ["P", "1c", 0.5, 0.5, 0.5], ["P", "1d", 0, 0, 0.5], ["P", "2g", 0, 0.5, 0.8665]], "relaxed_in": "r²SCAN", "starting_structure": "a calculated one from the Alexandria database"}, "ground_state": {"method": "r²SCAN", "program": "dft", "energy_above_hull_meV_per_atom": 39}, "notes_on_the_results": {"notes": ["By their coarse meshes of k-points, the list's energies can be several meV off.", "Spins are opposed in all of the Fe–Fe pairs at 3.95 Å and in none at 5.59 Å. The spins form alternating (111) layers, 2.7 Å apart.", "This is the lowest state found from eight collinear starts. The list's distances and energies, per Fe, are from rougher runs with fewer k-points, on the structure relaxed from parallel spins. With the two compared states relaxed and with the full k-points, this state lies 169 meV per Fe below parallel spins. The list leaves out further states, from −18.9 up."]}}